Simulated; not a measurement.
{"formula": "Er", "space_group": "P6_3/mmc", "property": "the elastic constants, and the bulk, shear and Young's moduli", "method": {"name": "small strains, starting from the crystal as relaxed in MS2", "program": "VASP 6.6.1", "run_in": "MS2", "as_run": ["VASP strained the relaxed crystal, in MS2."], "in_general": "The cell is strained slightly along each independent direction, its atoms are relaxed, and the elastic constants are read from the stresses, in the ground state's own method and magnetic order. The moduli are Hill's means for a dense polycrystal at 0 K. They say how a perfect crystal gives at first, and nothing of when it yields or breaks. Our DFT code, VASP or ABINIT gives the forces and stresses, and our own scripts fit the constants to them. Outside our DFT code they also relax the atoms, and they correct VASP's stress for its cutoff.", "caveats": ["Our PAW files hold the 4f electrons of Er in the core, as those of a trivalent ion, so its 4f moments and levels are left out unless a method treats that shell by name."]}, "notes": ["VASP strained the relaxed crystal, in MS2."], "structure": {"cell": {"a": 3.526, "c": 5.46}, "sites": [["Er", "2c", "1/3", "2/3", 0.25]], "relaxed_in": "MS2", "starting_structure": "a measured one from the Crystallography Open Database"}, "values": {"bulk_modulus_in_GPa": 47, "shear_modulus_in_GPa": 32, "Young's_modulus_in_GPa": 78}, "notes_on_the_results": {"notes": ["Elastic constants in GPa (atoms relaxed under strains of about 2%, x along a and y in the plane of a and b): C₁₁ = 88.2, C₁₂ = 24.5, C₁₃ = 24.7, C₃₃ = 95.4, C₄₄ = 31.2.", "A polycrystal, by Hill's mean: bulk modulus 46.6 GPa, shear modulus 32.0 GPa, Young's modulus 78.2 GPa, Poisson's ratio 0.22."]}, "run_times": {"this_calculation": ["The learned potential PET-OMat, finite-difference Hessian to precondition DFT's relaxation, 4 runs (2 atoms): 1 to 7 s each on 4 vCPUs (Intel Xeon), summing to 16 s.", "VASP, MS2 relaxation in a fixed cell for the elastic constants, 2 runs (2 atoms, 7,935 k-points, 1 step): 77 s each on 16 vCPUs (AMD EPYC).", "VASP, MS2 relaxation in a fixed cell for the elastic constants, 2 runs (2 atoms, 7,935 k-points, 3 steps): 7.7 to 10 min each on 32 vCPUs (AMD EPYC).", "Together these used 10 vCPU-hours."]}}